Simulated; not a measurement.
{"formula": "Tl2PtI5", "space_group": "Fmmm", "property": "Bader charges", "method": {"name": "r²SCAN+rVV10, with Bader's analysis of the density", "program": "our DFT code", "known_error": "In our tests on over 100 crystals, our DFT code's and VASP's mean charges of an element differed by 0.01 e in the median, and by about 0.3 e at most, in perchlorates, where our DFT code's match a calculation with all the electrons."}, "notes": ["Sites are numbered by element in the order of the structure's list, and are given only where an element's atoms differ by 0.05 e or more.", "A Bader charge is not an oxidation state: in a salt it's usually smaller, and in an alloy it also counts how the atoms share the space.", "Our own script averages the atoms' charges, and gives any maximum of the density on a bond between two like atoms of a non-metal or metalloid to those atoms.", "Electrons between the atoms, as in an electride, count as an atom's unless the density has a maximum there.", "The values leave out spin–orbit coupling."], "caution": "The crystal's structure or ground state is in some doubt; see the notes after the results.", "values": {"mean_charges_e": {"Tl": 0.57, "Pt": 0.08, "I": -0.24}, "charges_of_unlike_sites_e": {"I1": -0.18, "I2": -0.26}, "mean_basin_volumes_Å3": {"Tl": 32.2, "Pt": 19.6, "I": 44.7}}, "structure": {"cell": {"a": 5.754, "b": 13.123, "c": 16.613}, "sites": [["Tl", "8i", 0, 0, 0.3098], ["Pt", "4a", 0, 0, 0], ["I", "4b", 0, 0, 0.5], ["I", "16m", 0, 0.1417, 0.1157]], "relaxed_in": "r²SCAN+rVV10", "starting_structure": "a calculated one from the Alexandria database"}, "ground_state": {"method": "r²SCAN+rVV10", "program": "our DFT code", "energy_above_hull_meV_per_atom": 111, "magnetic_order": "none"}, "notes_on_the_results": {"notes": ["The basins leave out 2% of the cell, where the density is under 0.001 electrons per bohr³.", "The remaining notes are on the crystal's structure and ground state.", "In our runs, under 1% of the halogen-rich crystals that began from a measured structure were metals without moments. So the real crystal may distort, split its valences or take moments, and have a gap, though HSE06 seldom opened one in such a metal's own structure."]}, "run_times": {"this_property": ["Our DFT code, r²SCAN+rVV10 single point with Bader charges (8 atoms, 324 k-points): 28 s on 16 vCPUs (Intel Xeon)."]}}